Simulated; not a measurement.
{"formula": "LiAgHgI4", "space_group": "I-4", "property": "electric field gradients and quadrupole couplings", "method": {"name": "r²SCAN+rVV10", "program": "dft", "known_error": "These runs use's own PAW data, which differ from the ground state's."}, "notes": ["The gradients are for atoms at rest. Vzz is the tensor's principal value of largest size. A coupling is the size of eQVzz/h, for the isotope's tabulated quadrupole moment Q (Stone, IAEA, INDC(NDS)-0833, 2021).", "Spin–orbit coupling is left out, which can move the gradients at and beside Hg and I. In our tests it moved some heavy elements' by next to nothing, and Bi's in Bi₂Se₃ by over half.", "We haven't compared a gradient at Hg with measurement, so the known error doesn't cover it.", "The remaining notes are on the crystal's structure and ground state.", "r²SCAN+rVV10 puts Cu's and Ag's filled d levels too high, so such a compound's gap is typically 1 to 2 eV too narrow, and can close.", "With spin–orbit coupling a gap in r²SCAN+rVV10 is usually too narrow, so it needn't be nearer the real one than the gap without."], "structure": {"cell": {"a": 6.282, "c": 12.723}, "sites": [["Li", "2a", 0, 0, 0], ["Ag", "2c", 0, 0.5, 0.25], ["Hg", "2b", 0, 0, 0.5], ["I", "8g", 0.2256, 0.263, 0.8685]], "relaxed_in": "r²SCAN+rVV10", "starting_structure": "a calculated one, made by putting other elements into a structure from the Materials Project or the Crystallography Open Database and relaxing it with the learned potential PET-OMat"}, "values": {"sites": {"Li": {"Vzz_1e21_V_per_m2": 0.0}, "Ag": {"Vzz_1e21_V_per_m2": 0.32, "asymmetry": 0.0}, "Hg": {"Vzz_1e21_V_per_m2": -0.44, "asymmetry": 0.0, "Vzz_axis": "along c", "isotope": "201Hg", "quadrupole_coupling_size_MHz": 4.07, "highest_NQR_line_MHz": 2.04}, "I": {"Vzz_1e21_V_per_m2": 35.7, "asymmetry": 0.68, "isotope": "127I", "quadrupole_coupling_size_MHz": 593, "highest_NQR_line_MHz": 166}}}, "ground_state": {"method": "r²SCAN+rVV10", "program": "dft", "energy_above_hull_meV_per_atom": 9, "magnetic_order": "none"}, "notes_on_the_results": {"notes": ["At Li, Vzz is under 0.005 in size, and is counted as zero."]}, "run_times": {"this_property": ["r²SCAN+rVV10 single point with electric field gradients (7 atoms, 144 k-points): 19 s on 4 vCPUs (Intel Xeon)."]}}